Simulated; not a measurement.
{"molecule": "FeF2(CO)3", "what": "How tricarbonyldifluoroiron ionises, takes up an electron and breaks into ions, in the gas", "formula": "C3F2FeO3", "ligands": {"CO": "carbonyl"}, "about": "Each species is calculated as one molecule in vacuum, in its lowest form found. Molecules are chosen to fill series, and some have never been made.", "series": ["The ions of Fe(CO)3X2, in the gas", "The ions of FeFₙ(CO)3, in the gas", "The ions of FeF2(CO)ₙ, in the gas", "Ions by the loss of X from Fe(CO)3X2, in the gas", "Ions by the loss of F from FeF2(CO)ₙ, in the gas", "Ions by the loss of CO from Fe(CO)3X2, in the gas", "Ions by the loss of CO from FeFₙ(CO)3, in the gas", "Ions by the loss of CO from FeF2(CO)ₙ, in the gas"], "method": {"program": "PySCF 2.15.1, with density fitting. Our own code converges most of its orbitals, by direct minimisation, moves the atoms, and does some of its sums in a faster order.", "structures": "Relaxed in ωB97X-D3(BJ) and def2-TZVP (def2-SVP on C and H past 12 atoms), with core potentials beyond Kr, and with diffuse s and p functions for an anion. Differences of its forces gave the harmonic vibrations. Hirshfeld's charges and spins rest on spherical, spin-restricted Hartree–Fock atoms in their ground configurations, with fractional fillings.", "search": "A neutral's shapes, conformers and spins were searched with the learned potential OrbMol-v2, and then with DFT. Each ion was relaxed in its likely spins, first in def2-SVP, from the neutral's structure, from forms that the potential proposed and, with up to 8 atoms, from stretched and bent ones. It's the lowest form that any start reached, even if its bonds changed. Other isomers weren't searched for, and may lie lower.", "energies": "Differences of single points on those structures, with all electrons and scalar relativity (X2C), in x2c-TZVPPall with diffuse s, p and d functions (on H, x2c-TZVPall with a diffuse s). Each electronic state is the lowest found in ωB97X-D3(BJ), and the other methods start from it. Open shells are unrestricted, and so is a singlet where that was found to lower it. The main method is ωB97M-V, whose VV10 term is added after convergence, and B2GP-PLYP is a double hybrid. Each species has the spin that is lowest in ωB97M-V, unless all three other functionals put another lower. PBE0, and r²SCAN more so, tend to spread a hole or an extra electron too widely, which makes such ions too stable. An anion counts only if it holds its electron, in ωB97M-V and at its own structure, since the energy of one that doesn't depends on the basis.", "shared_terms": "Every method's value includes the same spin–orbit shift, from two-component X2C with Boettger's screening, in a split-valence basis, with 30% exact and 70% non-collinear Slater exchange, whose spin part is scaled where a transition metal's spin would otherwise change. In tests that scaling itself lowered a state by up to 0.14 eV (2% of an ionisation energy), and which states had it isn't recorded. The shift can also miss much of a degenerate level's lowering, which matters most in small radicals of heavy metals. Adiabatic values and thresholds are for 0 K, with the same unscaled zero-point energies. Vertical ones have none. An affinity is positive where the anion lies below the neutral.", "neutrals_whose_search_was_refined_in_PBE0-D3(BJ)_in_dft": ["CO"]}, "checks_against_measurements": ["On 24 measured vertical ionisation energies of transition metals' compounds (d⁰ and d¹⁰ halides and oxides, metallocenes and two carbonyls), ωB97M-V is off by a mean of 0.22 eV (2.3%), which passes the limit of 5% that was set beforehand, as do its trends. It had no case like this one, so this counts as unchecked.", "On 23 measured adiabatic ionisation energies of transition metals' compounds (small oxides, carbonyls, Cp compounds and three monofluorides), ωB97M-V is off by a mean of 0.22 eV (2.9%), which passes the limit of 5% that was set beforehand, as do its trends. It had no case like this one, so this counts as unchecked.", "On 36 measured adiabatic electron affinities of transition metals' compounds (mostly oxides and carbonyls, with only two halides), ωB97M-V is off by a mean of 0.20 eV (9.8%), which passes the limit of 12% that was set beforehand, as do its trends. It had no case like this one, so this counts as unchecked.", "On 14 measured vertical detachment energies (two thirds of them of metal halides' closed-shell anions), ωB97M-V is off by a mean of 0.13 eV (2.7%), but that is too few to judge. It gave no value for 1 more. Its mean signed error is -2.0%, and its largest is 0.22 eV. Its differences between related molecules are 17% off, and 5 of the 5 that are clearly not zero have the right sign. The other methods' mean errors are PBE0-D3(BJ) 11.1% on 14, r²SCAN-D4 15.0% on 14, B2GP-PLYP-D3(BJ) 5.4% on 14, CCSD(T) 1.2% on 14.", "On 16 measured thresholds of dissociative ionisation (of halomethanes, three hydrides and three carbonyls), ωB97M-V is off by a mean of 0.25 eV (2.1%), which passes the limit of 3% that was set beforehand, as do its trends. It had no case like this one, so this counts as unchecked.", "Vertical affinities and the other thresholds have no check of their own."], "check_of_the_search": "120 of these molecules, of up to 25 atoms, were drawn at random and calculated again from other starts, with twice the search. Of 63 main-group ones, 59 kept their ionisation energies and adiabatic affinity within 0.05 eV (about 0.5% of an ionisation energy), and in 1 a value changed by over 0.2 eV or only one search found the ion. Of 57 with a transition metal, 54 kept their ionisation energies and adiabatic affinity within 0.05 eV (about 0.5% of an ionisation energy), and in none a value changed by over 0.2 eV or only one search found the ion.", "check_in_a_second_code": "Psi4 1.11 repeated ωB97M-V's single points for 56 small molecules drawn at random, from its own first guess and with no search for the electronic state. Of 99 adiabatic ionisation energies and affinities, 88 agree within 0.02 eV (about 0.2% of an ionisation energy, or 1% of an affinity), and 9 differ by over 0.1 eV. In 8 of those Psi4's total energies are the higher, as they would be if it stopped in a higher state. The median difference is 0.3 meV. ", "doubts": ["Some of these results are doubtful; see the notes after them."], "ionisation": {"vertical_ionisation_energy": {"eV": {"ωB97M-V": 9.14, "PBE0-D3(BJ)": 8.97, "r²SCAN-D4": 8.81, "B2GP-PLYP-D3(BJ)": 9.0}, "agreement": "They agree on its sign, and span 0.33 eV (4% of ωB97M-V's).", "of_which_eV": {"spin–orbit": 0.0}}, "adiabatic_ionisation_energy": {"eV": {"ωB97M-V": 8.86, "PBE0-D3(BJ)": 8.69, "r²SCAN-D4": 8.55, "B2GP-PLYP-D3(BJ)": 8.76}, "agreement": "They agree on its sign, and span 0.31 eV (3% of ωB97M-V's).", "of_which_eV": {"zero-point": 0.06, "spin–orbit": 0.0}}, "the_ion's_relaxation_from_the_neutral's_structure_in_ωB97M-V_eV": -0.34, "the_orbital_that_is_emptied_in_ωB97M-V": {"percent_on": {"Fe 3d": 90, "C 2p": 5}, "rms_radius_Å": 1.1, "without_that_electron_it_is_a": "sextet"}}, "attachment": {"vertical_electron_affinity": {"eV": {"ωB97M-V": 0.31, "PBE0-D3(BJ)": 0.64, "r²SCAN-D4": 1.02, "B2GP-PLYP-D3(BJ)": 0.01}, "agreement": "They leave its sign open, as one is within 0.05 eV of zero, and span 1.01 eV (326% of ωB97M-V's).", "of_which_eV": {"spin–orbit": 0.0}}, "adiabatic_electron_affinity": {"eV": {"ωB97M-V": 1.55, "PBE0-D3(BJ)": 2.07, "r²SCAN-D4": 3.27, "B2GP-PLYP-D3(BJ)": 2.13}, "agreement": "They agree on its sign, and span 1.72 eV (111% of ωB97M-V's).", "of_which_eV": {"zero-point": -0.12, "spin–orbit": 0.0}}, "anion's_vertical_detachment_energy": {"eV": {"ωB97M-V": 2.97, "PBE0-D3(BJ)": 3.25, "r²SCAN-D4": 3.25, "B2GP-PLYP-D3(BJ)": 3.38}, "agreement": "They agree on its sign, and span 0.41 eV (14% of ωB97M-V's).", "of_which_eV": {"spin–orbit": 0.0}}, "the_ion's_relaxation_from_the_neutral's_structure_in_ωB97M-V_eV": -1.36, "the_extra_electron's_orbital_in_the_relaxed_anion_in_ωB97M-V": {"percent_on": {"Fe 3d": 69, "C 2s": 10, "C 2p": 8, "F 2p": 7}, "rms_radius_Å": 1.2, "without_that_electron_it_is_a": "singlet"}}, "breaking": {"a_threshold_is": "The least energy that an electron has to bring, for two parts at rest in their lowest forms. An ion can appear later than that, since no barrier or rate of breaking is calculated, and attachment happens only at the molecule's resonances, which aren't calculated either. A negative threshold means that the step gives out energy. To break a bond into neutrals or an ion pair, an electron usually has to excite the molecule first, which can take several eV more than the energy given. Only the breaks that are listed were calculated, and another, such as one within a ligand or the loss of H2 or HX, may need less.", "breaks": [{"parts": [{"species": "FeF(CO)3", "name": "tricarbonylfluoroiron", "spins": {"FeF(CO)3": "quartet", "FeF(CO)3⁺": "quintet", "FeF(CO)3⁻": "triplet"}, "in_ωB97M-V_eV": {"adiabatic ionisation energy": 7.37, "adiabatic electron affinity": 2.06}}, {"species": "F", "name": "fluorine atom", "spins": {"F": "doublet", "F⁺": "triplet", "F⁻": "singlet"}, "in_ωB97M-V_eV": {"adiabatic ionisation energy": 17.43, "adiabatic electron affinity": 3.34}}], "thresholds": [{"bond dissociation energy at 0 K": "FeF2(CO)3 → FeF(CO)3 + F", "eV": {"ωB97M-V": 4.23, "PBE0-D3(BJ)": 3.73, "r²SCAN-D4": 3.29, "B2GP-PLYP-D3(BJ)": 3.94}, "agreement": "They agree on its sign, and span 0.94 eV (22% of ωB97M-V's).", "of_which_eV": {"zero-point": 0.01, "spin–orbit": 0.0}}, {"dissociative ionisation": "e⁻ + FeF2(CO)3 → FeF(CO)3⁺ + F + 2 e⁻", "eV": {"ωB97M-V": 11.6, "PBE0-D3(BJ)": 11.41, "r²SCAN-D4": 11.6, "B2GP-PLYP-D3(BJ)": 11.51}, "agreement": "They agree on its sign, and span 0.19 eV (2% of ωB97M-V's).", "of_which_eV": {"zero-point": 0.0, "spin–orbit": 0.0}, "dissociation_energy_of_FeF2(CO)3⁺_into_these_in_ωB97M-V_eV": 2.74}, {"dissociative ionisation": "e⁻ + FeF2(CO)3 → FeF(CO)3 + F⁺ + 2 e⁻", "eV": {"ωB97M-V": 21.66, "PBE0-D3(BJ)": 21.16, "r²SCAN-D4": 20.81, "B2GP-PLYP-D3(BJ)": 21.31}, "agreement": "They agree on its sign, and span 0.85 eV (4% of ωB97M-V's).", "of_which_eV": {"zero-point": 0.01, "spin–orbit": 0.0}, "dissociation_energy_of_FeF2(CO)3⁺_into_these_in_ωB97M-V_eV": 12.79}, {"dissociative attachment": "e⁻ + FeF2(CO)3 → FeF(CO)3⁻ + F", "eV": {"ωB97M-V": 2.16, "PBE0-D3(BJ)": 1.31, "r²SCAN-D4": 0.35, "B2GP-PLYP-D3(BJ)": 1.88}, "agreement": "They agree on its sign, and span 1.81 eV (84% of ωB97M-V's).", "of_which_eV": {"zero-point": 0.04, "spin–orbit": 0.0}, "dissociation_energy_of_FeF2(CO)3⁻_into_these_in_ωB97M-V_eV": 3.71}, {"dissociative attachment": "e⁻ + FeF2(CO)3 → FeF(CO)3 + F⁻", "eV": {"ωB97M-V": 0.89, "PBE0-D3(BJ)": 0.51, "r²SCAN-D4": 0.0, "B2GP-PLYP-D3(BJ)": 0.59}, "agreement": "They leave its sign open, as one is within 0.05 eV of zero, and span 0.89 eV (100% of ωB97M-V's).", "of_which_eV": {"zero-point": 0.01, "spin–orbit": 0.0}, "dissociation_energy_of_FeF2(CO)3⁻_into_these_in_ωB97M-V_eV": 2.44}, {"ion pair": "e⁻ + FeF2(CO)3 → FeF(CO)3⁺ + F⁻ + e⁻", "eV": {"ωB97M-V": 8.26, "PBE0-D3(BJ)": 8.19, "r²SCAN-D4": 8.31, "B2GP-PLYP-D3(BJ)": 8.15}, "agreement": "They agree on its sign, and span 0.16 eV (2% of ωB97M-V's).", "of_which_eV": {"zero-point": 0.0, "spin–orbit": 0.0}}]}, {"parts": [{"species": "FeF2(CO)2", "name": "dicarbonyldifluoroiron", "spins": {"FeF2(CO)2": "quintet", "FeF2(CO)2⁺": "sextet", "FeF2(CO)2⁻": "quartet"}, "in_ωB97M-V_eV": {"adiabatic ionisation energy": 9.25, "adiabatic electron affinity": 1.65}}, {"species": "CO", "name": "carbon monoxide", "spins": {"CO": "singlet", "CO⁺": "doublet"}, "in_ωB97M-V_eV": {"adiabatic ionisation energy": 14.21}, "notes": ["No form of CO⁻ was found that holds its electron and lies less than 1 eV above CO, in ωB97X-D3(BJ) and without zero-point energy."]}], "thresholds": [{"bond dissociation energy at 0 K": "FeF2(CO)3 → FeF2(CO)2 + CO", "eV": {"ωB97M-V": 0.23, "PBE0-D3(BJ)": 0.23, "r²SCAN-D4": 0.21, "B2GP-PLYP-D3(BJ)": 0.24}, "agreement": "They agree on its sign, and span 0.03 eV (13% of ωB97M-V's).", "of_which_eV": {"zero-point": -0.03, "spin–orbit": 0.0}}, {"dissociative ionisation": "e⁻ + FeF2(CO)3 → FeF2(CO)2⁺ + CO + 2 e⁻", "eV": {"ωB97M-V": 9.48, "PBE0-D3(BJ)": 9.35, "r²SCAN-D4": 9.22, "B2GP-PLYP-D3(BJ)": 9.41}, "agreement": "They agree on its sign, and span 0.26 eV (3% of ωB97M-V's).", "of_which_eV": {"zero-point": 0.01, "spin–orbit": 0.0}, "dissociation_energy_of_FeF2(CO)3⁺_into_these_in_ωB97M-V_eV": 0.62}, {"dissociative ionisation": "e⁻ + FeF2(CO)3 → FeF2(CO)2 + CO⁺ + 2 e⁻", "eV": {"ωB97M-V": 14.45, "PBE0-D3(BJ)": 14.2, "r²SCAN-D4": 14.05, "B2GP-PLYP-D3(BJ)": 14.27}, "agreement": "They agree on its sign, and span 0.40 eV (3% of ωB97M-V's).", "of_which_eV": {"zero-point": -0.03, "spin–orbit": 0.0}, "dissociation_energy_of_FeF2(CO)3⁺_into_these_in_ωB97M-V_eV": 5.58}, {"dissociative attachment": "e⁻ + FeF2(CO)3 → FeF2(CO)2⁻ + CO", "eV": {"ωB97M-V": -1.41, "PBE0-D3(BJ)": -1.81, "r²SCAN-D4": -2.3, "B2GP-PLYP-D3(BJ)": -1.36}, "agreement": "They agree on its sign, and span 0.94 eV (67% of ωB97M-V's).", "of_which_eV": {"zero-point": -0.04, "spin–orbit": 0.0}, "dissociation_energy_of_FeF2(CO)3⁻_into_these_in_ωB97M-V_eV": 0.14}, {"ion pair": "e⁻ + FeF2(CO)3 → FeF2(CO)2⁻ + CO⁺ + e⁻", "eV": {"ωB97M-V": 12.8, "PBE0-D3(BJ)": 12.17, "r²SCAN-D4": 11.53, "B2GP-PLYP-D3(BJ)": 12.67}, "agreement": "They agree on its sign, and span 1.27 eV (10% of ωB97M-V's).", "of_which_eV": {"zero-point": -0.03, "spin–orbit": 0.0}}]}], "notes": ["In ωB97M-V the lowest dissociative ionisation here is e⁻ + FeF2(CO)3 → FeF2(CO)2⁺ + CO + 2 e⁻, at 9.48 eV. It's the lowest in the other methods too.", "In ωB97M-V the lowest dissociative attachment here is e⁻ + FeF2(CO)3 → FeF2(CO)2⁻ + CO, at -1.41 eV. It's the lowest in the other methods too."]}, "structures": [{"species": "FeF2(CO)3", "spin": "quintet", "⟨S²⟩_in_ωB97M-V": 6.03, "spins_relaxed": ["singlet", "triplet", "quintet"], "starts_relaxed": {"by the learned potential": 30, "by DFT": 5}, "in_ωB97X-D3(BJ)": {"parts": [{"part": "Fe", "count": 1, "Hirshfeld_charge_e": 0.31, "Hirshfeld_spin": 3.61}, {"part": "F", "count": 2, "distances_Å": {"Fe–F": 1.827}, "Hirshfeld_charge_e": -0.37, "Hirshfeld_spin": 0.15}, {"part": "CO", "count": 2, "distances_Å": {"Fe–C": 2.366}, "Hirshfeld_charge_e": 0.14, "Hirshfeld_spin": 0.03}, {"part": "CO", "count": 1, "distances_Å": {"Fe–C": 2.171}, "Hirshfeld_charge_e": 0.15, "Hirshfeld_spin": 0.03}], "angles_degrees": {"C–Fe–C": [97, 98, 165], "C–Fe–F": [88, 89, 101, 102], "F–Fe–F": [157]}, "zero_point_energy_eV": 0.644, "atoms_Å": "Fe 0.000 0.000 0.000; F -1.483 -0.274 -1.031; F 1.076 -0.123 1.472; C -1.138 1.786 1.054; O -1.749 2.532 1.627; C 0.810 -2.125 -0.646; O 1.119 -3.187 -0.831; C 1.217 1.198 -1.341; O 1.837 1.818 -2.039"}}, {"species": "FeF2(CO)3⁺", "spin": "sextet", "⟨S²⟩_in_ωB97M-V": 8.76, "spins_relaxed": ["doublet", "quartet", "sextet"], "electronic_energies_of_other_low_spins_over_this_one_eV": {"quartet": {"ωB97M-V": 0.03, "PBE0-D3(BJ)": -0.04, "r²SCAN-D4": -0.33, "B2GP-PLYP-D3(BJ)": 0.17}}, "starts_relaxed": {"by the learned potential": 60, "by DFT": 7}, "in_ωB97X-D3(BJ)": {"parts": [{"part": "Fe", "count": 1, "Hirshfeld_charge_e": 0.65, "Hirshfeld_spin": 4.14}, {"part": "F", "count": 2, "distances_Å": {"Fe–F": 1.739}, "Hirshfeld_charge_e": -0.21, "Hirshfeld_spin": 0.32}, {"part": "CO", "count": 2, "distances_Å": {"Fe–C": 2.333}, "Hirshfeld_charge_e": 0.25, "Hirshfeld_spin": 0.07}, {"part": "CO", "count": 1, "distances_Å": {"Fe–C": 2.288}, "Hirshfeld_charge_e": 0.28, "Hirshfeld_spin": 0.07}], "angles_degrees": {"C–Fe–C": [87, 174], "C–Fe–F": [91, 92, 115, 118], "F–Fe–F": [127]}, "zero_point_energy_eV": 0.708, "atoms_Å": "Fe 0.000 0.000 0.000; F -1.567 -0.514 -0.552; F 0.727 -0.329 1.544; C -0.902 2.015 0.756; O -1.413 2.904 1.191; C 0.995 -1.889 -0.938; O 1.398 -2.861 -1.303; C 1.296 1.248 -1.414; O 1.936 1.857 -2.090"}}, {"species": "FeF2(CO)3⁻", "spin": "doublet", "⟨S²⟩_in_ωB97M-V": 0.78, "spins_relaxed": ["doublet", "quartet", "sextet"], "electronic_energies_of_other_low_spins_over_this_one_eV": {"quartet": {"ωB97M-V": 0.12, "PBE0-D3(BJ)": 0.26, "r²SCAN-D4": 0.94, "B2GP-PLYP-D3(BJ)": 0.78, "note": "This is a mixture of spins (⟨S²⟩ is 4.14 in ωB97M-V), so the pure quartet's gap may differ much."}}, "starts_relaxed": {"by the learned potential": 60, "by DFT": 4}, "in_ωB97X-D3(BJ)": {"parts": [{"part": "Fe", "count": 1, "Hirshfeld_charge_e": 0.01, "Hirshfeld_spin": 1.0}, {"part": "F", "count": 2, "distances_Å": {"Fe–F": 1.902}, "Hirshfeld_charge_e": -0.4, "Hirshfeld_spin": 0.02}, {"part": "CO", "count": 1, "distances_Å": {"Fe–C": 1.881}, "Hirshfeld_charge_e": -0.03, "Hirshfeld_spin": 0.01}, {"part": "CO", "count": 2, "distances_Å": {"Fe–C": 1.786}, "Hirshfeld_charge_e": -0.09, "Hirshfeld_spin": -0.03}], "angles_degrees": {"C–Fe–C": [95, 98], "C–Fe–F": [86, 99, 163], "F–Fe–F": [89]}, "zero_point_energy_eV": 0.761, "atoms_Å": "Fe 0.000 0.000 0.000; F -0.741 1.471 -0.952; F 0.939 -0.508 -1.574; C 1.391 0.896 0.893; O 2.245 1.458 1.399; C -1.291 0.295 1.199; O -2.133 0.523 1.943; C 0.359 -1.651 0.581; O 0.616 -2.718 0.913"}}], "notes_on_the_results": {"doubts": ["ωB97M-V lies 0.52 eV outside the other functionals' range for the adiabatic electron affinity (and over 0.3 eV for 2 thresholds), so the main value is unsure. In smaller compounds of transition metals where it did so, CCSD(T) usually lay towards the others.", "The methods disagree on the spin of FeF2(CO)3⁺: the quartet is lower in PBE0-D3(BJ) and r²SCAN-D4, by up to 0.33 eV. The relaxed FeF2(CO)3⁺ is taken as the sextet in every method.", "The quartet of FeF2(CO)3⁻ lies too close to its doublet to be sure of its spin.", "In the reference determinant of B2GP-PLYP-D3(BJ), FeF2(CO)3⁻ is a mixture of spins (⟨S²⟩ is 1.13, against 0.75 for a pure doublet), which makes B2GP-PLYP-D3(BJ) less sure.", "The methods disagree on the spin of FeF(CO)3: the doublet is lower in r²SCAN-D4, by up to 0.13 eV. The relaxed FeF(CO)3 is taken as the quartet in every method.", "In the reference determinant of B2GP-PLYP-D3(BJ), FeF(CO)3 is a mixture of spins (⟨S²⟩ is 4.19, against 3.75 for a pure quartet), which makes B2GP-PLYP-D3(BJ) less sure.", "In ωB97M-V, FeF(CO)3⁻ is a mixture of spins (⟨S²⟩ is 2.19, against 2.00 for a pure triplet), and no energy is corrected for that.", "The methods disagree on the spin of FeF2(CO)2⁺: the quartet is lower in r²SCAN-D4, by up to 0.17 eV. The relaxed FeF2(CO)2⁺ is taken as the sextet in every method.", "The methods disagree on the spin of FeF2(CO)2⁻: the doublet is lower in r²SCAN-D4, by up to 0.08 eV. The relaxed FeF2(CO)2⁻ is taken as the quartet in every method.", "In ωB97M-V, FeF2(CO)2⁻ is a mixture of spins (⟨S²⟩ is 4.15, against 3.75 for a pure quartet), and no energy is corrected for that.", "In ωB97M-V, FeF2(CO)3⁻ at the neutral's structure is a mixture of spins (⟨S²⟩ is 4.28, against 3.75 for a pure quartet), and no energy is corrected for that.", "In r²SCAN-D4 the adiabatic affinity is above the vertical detachment energy, by up to 0.13 eV in electronic energy, which a method's own lowest structures and states couldn't give. These are single points on ωB97X-D3(BJ)'s, so at least one of the two values is poor there."]}, "run_times": ["search over shapes, conformers and spins, with the learned potential OrbMol-v2, 3 runs (7 to 9 atoms): 19 to 30 s each on 4 vCPUs (AMD EPYC).", "ωB97X-D3(BJ) relaxations of a neutral species, with its vibrations, and its single points in four functionals and with spin–orbit coupling, and its ions at that structure, its Hartree–Fock orbitals and its dipole in small fields, in PySCF, 3 runs (7 to 9 atoms): 1,201 to 2,302 s each on 8 vCPUs (AMD EPYC).", "search over the ions' shapes, conformers and spins, with the learned potential OrbMol-v2, 3 runs (7 to 9 atoms): 44 to 108 s each on 4 vCPUs (AMD EPYC).", "ωB97X-D3(BJ) relaxations of a cation, with its vibrations, and its single points in four functionals and with spin–orbit coupling, in PySCF, 3 runs (7 to 9 atoms): 1,452 to 1,914 s each on 8 vCPUs (AMD EPYC).", "ωB97X-D3(BJ) relaxations of an anion, with its vibrations, and its single points in four functionals and with spin–orbit coupling, in PySCF, 3 runs (7 to 9 atoms): 2,544 to 4,917 s each on 8 vCPUs (AMD EPYC).", "ωB97X-D3(BJ) relaxations of a neutral species, with its vibrations, and its single points in four functionals and with spin–orbit coupling, and its ions at that structure, its Hartree–Fock orbitals and its dipole in small fields, in PySCF, 2 runs (1 to 2 atoms): 14 to 21 s each on 4 vCPUs (AMD EPYC).", "ωB97X-D3(BJ) relaxations of a cation, with its vibrations, and its single points in four functionals and with spin–orbit coupling, in PySCF, 2 runs (1 to 2 atoms): 10 to 26 s each on 4 vCPUs (AMD EPYC).", "ωB97X-D3(BJ) relaxations of an anion, with its vibrations, and its single points in four functionals and with spin–orbit coupling, in PySCF (1 atoms): 13 s on 4 vCPUs (AMD EPYC).", "ωB97X-D3(BJ) relaxations of an anion, in PySCF (2 atoms): 14 s on 4 vCPUs (AMD EPYC)."]}